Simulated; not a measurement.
{"formula": "Sc5Ga3", "space_group": "P6_3/mcm", "property": "relaxed structure and ground state", "method": {"name": "SCAN", "program": "VASP 6.6.1", "in_general": "The crystal is relaxed with density functional theory in VASP, a plane-wave PAW code, using SCAN, a meta-GGA functional, with spin. DFT starts from a learned potential's guess (PET-MAD or PET-OMat) where that lies near the starting structure, and from the starting structure too where the guess goes far. A few collinear magnetic orders are tried wherever a moment survives, and the relaxation keeps the starting symmetry unless such an order lowers it. All this is at 0 K, for perfectly ordered crystals, without zero-point energy, spin–orbit coupling, a Hubbard U or long-range dispersion forces. VASP gives the energies, forces and stresses, and our own optimiser moves the atoms and the cell, with the stress corrected for the finite cutoff."}, "structure": {"cell": {"a": 8.054, "c": 5.916}, "sites": [["Sc", "4d", "1/3", "2/3", 0], ["Sc", "6g", 0.244, 0, 0.25], ["Ga", "6g", 0.6021, 0, 0.25]], "relaxed_in": "SCAN", "starting_structure": "a calculated one from the Materials Project", "before_relaxation": {"space_group": "P6_3/mcm", "cell": {"a": 8.092, "c": 5.948}, "sites": [["Sc", "4d", "1/3", "2/3", 0], ["Sc", "6g", 0.2447, 0, 0.25], ["Ga", "6g", 0.603, 0, 0.25]]}}, "values": {"volume_Å3_per_atom": 20.77, "density_g_per_cm3": 4.34, "formation_energy_eV_per_atom": -0.593, "band_gap_eV": 0.0, "magnetic_order": "ferromagnetic", "net_spin_moment_μB_per_formula_unit": 0.45, "largest_atomic_spin_moment_μB": 0.05}, "notes_on_the_results": {"notes": ["Relaxed Sc₅Ga₃: space group P6_3/mcm, 16 atoms in the primitive cell, 20.77 Å³ per atom, 4.34 g/cm³", "Neighbours: Sc1 has 6 Ga at 2.88 Å and 8 Sc (2 at 2.96 and 6 at 3.44 Å). Sc2 has 5 Ga (2 at 2.80, 1 at 2.88 and 2 at 3.21 Å) and 10 Sc (2 at 3.40, 4 at 3.44 and 4 at 3.55 Å). Ga has 9 Sc (2 at 2.80, 5 at 2.88 and 2 at 3.21 Å). The shortest Ga–Ga distance is 3.38 Å.", "Formation energy: −0.593 eV per atom, from hcp Sc (space group P6_3/mmc, ferromagnetic in SCAN, unlike the real metal) and α-Ga (space group Cmce).", "Magnetism: undecided, since the lowest states are too close to rank with confidence. One has no moments, and the results here are for another, which is ferromagnetic, with a net moment of 0.45 μB per formula unit (μ₀M = 0.032 T). The moments within atomic spheres, whose radii are about 0.4 of each atom's shortest bond and so grow with it, are Sc2 0.05 μB. DFT often gives a metal weak moments that the real one lacks, so these may not be real.", "No state is clearly lower than this one, of those found from seven collinear starts (one more did not converge). On the structure relaxed from parallel spins, rougher runs with fewer k-points give the states these energies in meV per magnetic atom: parallel, 0; no moments, +4.2. With the full k-points, and relaxed only where that promised a gain, the best other state lies 3.5 meV per magnetic atom higher. One rougher run, whose opposed spins are slight within the atomic spheres, ended 0.8 meV per magnetic atom below parallel spins, and isn't counted among the other states. The atoms that count as magnetic here are 3/5 of the Sc.", "Band gap (SCAN): none, so it is a metal. The density of states at the Fermi level, averaged over about 0.1 eV, is 1.10 per eV per atom. Its spin polarisation is 27%, in favour of the minority spin."]}, "run_times": {"this_calculation": ["The learned potential PET-MAD, first guess at the structure, which DFT may not use (16 atoms): 12 s on 4 vCPUs (Intel Xeon).", "VASP, SCAN single point, 2 runs (16 atoms, light settings): 14 min (96 k-points) and 16 min (3×3×3 k-mesh, spin-polarised) on 4 vCPUs.", "VASP, SCAN single point, 8 runs (16 atoms): from 12 min to 3.3 h (both of those: 96 k-points, spin-polarised, light settings) on 16 vCPUs, summing to 8.1 h.", "The learned potential PET-OMat, finite-difference Hessian to precondition DFT's relaxation (16 atoms): 13 s on 4 vCPUs (Intel Xeon).", "VASP, SCAN relaxation (16 atoms, 80 k-points, spin-polarised, 4 steps): 1.8 h on 16 vCPUs (AMD EPYC).", "VASP, SCAN single point, unfinished (32 atoms, 48 k-points, spin-polarised, light settings): 6.0 h on 16 vCPUs (AMD EPYC).", "VASP, SCAN single point with band energies (16 atoms, 175 k-points, bands at 64 k-points, spin-polarised): 2.7 h on 16 vCPUs (AMD EPYC).", "Together these used 300 vCPU-hours."]}}